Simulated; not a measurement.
{"formula": "SrNi2Cu", "space_group": "R-3m", "property": "orbital make-up of the electronic states", "method": {"name": "r²SCAN, with Löwdin's projections of the states", "program": "our DFT code", "known_error": "In our tests on 61 crystals, our DFT code and VASP agreed within 0.05 eV on a centre and 1 point on a share nine times in ten, but another choice of orbitals often changes a share by 10 to 60% of itself, and typically moves a centre by 0.1 eV, or by 0.3 for an early metal's d and 0.7 for a metal's p."}, "notes": ["Our DFT code projects the states on free atoms' orbitals, made orthogonal by Löwdin's method, and our own script averages over energy, so counts and shares are approximate.", "A shell's centre is the mean energy of the middle 80% of its filled states, over all its element's atoms, and its marks are the means around their 10% and 90% points. Its count includes its share of the bonds, so a formally empty shell has one too.", "Energies are from the Fermi level, and states are counted down to −12 eV. A shell may have gaps between its marks, so its centre is a mean and needn't be a level. Weight in a distant band can pull a mark far out, and the centre too.", "Densities of states are of both spins, and are converged to about 5%, except beside narrow peaks and in dips. Those at the Fermi level are averaged over about 0.1 eV, so beside a steep edge they take in its tail.", "The rest of the states lies in shells that aren't named, such as most elements' outer s, or in no orbital, as between the atoms. Most metals' empty p shells aren't projected on, so their neighbours' counts and shares take in part of that weight.", "The empty d shell of Sr is projected on for the shares, and not for the counts.", "The d shell of Sr is wide enough to take in part of the neighbours' states, so its weight at the Fermi level can be too high."], "caution": "The crystal's structure or ground state is in some doubt; see the notes after the results.", "structure": {"cell": {"a": 4.101, "c": 15.304}, "sites": [["Sr", "3a", 0, 0, 0], ["Ni", "6c", 0, 0, 0.1823], ["Cu", "3b", 0, 0, 0.5]], "relaxed_in": "r²SCAN", "starting_structure": "a calculated one from the Alexandria database"}, "values": {"filled_shells": {"Ni 3d": {"electrons_per_atom": 9.0, "centre_eV": -1.57, "lower_mark_eV": -3.2, "upper_mark_eV": -0.5}, "Cu 3d": {"electrons_per_atom": 9.8, "centre_eV": -3.02, "lower_mark_eV": -4.0, "upper_mark_eV": -1.4}}, "states_at_the_fermi_level_per_eV_per_atom": 0.73, "mean_states_per_eV_per_atom_in_ranges_from_the_fermi_level": {"−1.5 to 0 eV": 1.9, "−0.3 to 0 eV": 0.82, "0 to 0.3 eV": 0.6, "0 to 1.5 eV": 0.5}, "shares_at_the_fermi_level_percent": {"Ni 3d": 69, "Sr 4d": 7, "Cu 3d": 6, "the rest": 17}, "states_at_the_fermi_level_per_eV_per_atom_of_its_element": {"Sr 4d": 0.2, "Ni 3d": 1.01, "Cu 3d": 0.18}}, "ground_state": {"method": "r²SCAN", "program": "our DFT code", "energy_above_hull_meV_per_atom": 25, "magnetic_order": "ferromagnetic", "kind_of_order_is_decided_in_this_method": false}, "notes_on_the_results": {"notes": ["Within 1.5 eV of the Fermi level the density of states, per eV and atom and averaged over about 0.1 eV, is highest (3.61) at −1.45 eV. It stays above half of that from −1.78 to −0.98 eV, which reaches beyond those 1.5 eV. Within 1.5 eV of the Fermi level it is lowest (0.40) at +0.50 eV.", "The remaining notes are on the crystal's structure and ground state.", "Another structure of this formula, one from Alexandria in space group R3m, lies 10 meV per atom below the crystal.", "The magnetic order is undecided, since the lowest states are too close to rank with confidence. DFT often gives a metal weak moments that the real one lacks, so this one's may not be real."]}, "run_times": {"this_property": ["Our DFT code, r²SCAN single point with density of states, 6 runs (4 atoms, 19×19×19 k-mesh for the density of states, spin-polarised): from 51 s to 2.3 min (both of those: 10×10×10 k-mesh) on 16 vCPUs, summing to 10 min.", "Of these, the runs added for the analysis of the shells (methods run: r²SCAN) used 90 vCPU-minutes.", "Of these, the runs added for the analysis of the Fermi level (methods run: r²SCAN) used 75 vCPU-minutes.", "A calculation may also rest on runs that weren't added for it."]}}